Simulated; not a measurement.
{"formula": "V4WFe", "space_group": "P4/mmm", "property": "electric field gradients and quadrupole couplings", "method": {"name": "r²SCAN", "program": "dft", "known_error": "In our tests on 74 crystals, none a known magnet or with a U, 83 quadrupole couplings lay typically 10% from the measured ones, but small ones can be far off, and in four salts with nearly degenerate d orbitals Fe's Mössbauer splittings were mostly 1.6 to 3 times too large."}, "notes": ["The gradients are for atoms at rest. Vzz is the tensor's principal value of largest size. A coupling is the size of eQVzz/h, for the isotope's tabulated quadrupole moment Q (Stone, IAEA, INDC(NDS)-0833, 2021). A site's number counts its element's sites in the structure's order.", "Spin–orbit coupling is left out, which can move the gradients at and beside W. In our tests it moved some heavy elements' by next to nothing, and Bi's in Bi₂Se₃ by over half.", "We haven't compared a gradient at W with measurement, so the known error doesn't cover it.", "The gradients are those of the magnetic state, whose order, uneven filling of the orbitals or slight distortion can give a site a gradient or an asymmetry that the structure's symmetry forbids. Where it makes a site's atoms differ, the largest is given. An NQR line leaves out the hyperfine field of that order, which would split it.", "The remaining notes are on the crystal's structure and ground state.", "r²SCAN puts the magnetic metals Cr, Fe and Co too low in energy beside many of their compounds, so one that has been made can seem unstable, most of all where that element is among its competing phases.", "r²SCAN can give a metal moments that are too large, or that the real one lacks, and can choose the wrong order."], "caution": "Some of these results are doubtful; see the notes after them.", "values": {"sites": {"V1": {"Vzz_1e21_V_per_m2": 0.72, "asymmetry": 0.0, "Vzz_axis": "along c (towards a neighbouring V)", "isotope": "51V", "quadrupole_coupling_size_MHz": 0.902, "highest_NQR_line_MHz": 0.193}, "V2": {"Vzz_1e21_V_per_m2": 1.25, "asymmetry": 0.0, "Vzz_axis": "along c", "isotope": "51V", "quadrupole_coupling_size_MHz": 1.57, "highest_NQR_line_MHz": 0.337}, "W": {"Vzz_1e21_V_per_m2": 1.06, "asymmetry": 0.0}, "Fe": {"Vzz_1e21_V_per_m2": -3.38, "asymmetry": 0.0}}}, "structure": {"cell": {"a": 3.001, "c": 8.952}, "sites": [["V", "2g", 0, 0, 0.34], ["V", "2h", 0.5, 0.5, 0.1731], ["W", "1a", 0, 0, 0], ["Fe", "1d", 0.5, 0.5, 0.5]], "relaxed_in": "r²SCAN", "starting_structure": "a calculated one from the Alexandria database"}, "ground_state": {"method": "r²SCAN", "program": "dft", "energy_above_hull_meV_per_atom": 5, "magnetic_order": "antiferromagnetic"}, "notes_on_the_results": {"notes": ["By Löwdin's projections, V1's d orbitals hold 3.97 electrons, and dxy + dx²−y² − (dxz + dyz)/2 − dz² is +0.01, with z along the axis of Vzz; V2's d orbitals hold 4.02 electrons, and dxy + dx²−y² − (dxz + dyz)/2 − dz² is 0.00, with z along the axis of Vzz. These counts move charge from anions to cations, so they compare only between sites with like neighbours, and to about 0.03 electron. A positive imbalance makes Vzz more positive, but uneven p orbitals, which aren't counted, often outweigh it.", "At W and Fe, a coarser mesh of k-points may change the gradient by up to a quarter, or by 0.04 × 10²¹ V/m² where it is small."]}, "run_times": {"this_property": ["r²SCAN single point with electric field gradients, 2 runs (12 atoms, spin-polarised): 38 s (512 k-points) and 77 s (1,156 k-points) on 16 vCPUs (AMD EPYC).", "r²SCAN single point (12 atoms, 576 k-points, spin-polarised): 53 s on 16 vCPUs (AMD EPYC).", "Together these used 45 vCPU-minutes."]}}